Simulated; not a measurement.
{"step": "CCCHCHO* → CCCHCO* + H*", "face": "Ir(100)", "about": "Part of a network of reactions for the thermal atomic layer deposition of Ir on itself. The slab was cut from the crystal at rev-vdW-DF2's lattice (a = 3.859 Å), and is 7.7 Å thick, with its lowest 60% of atoms held. In rev-vdW-DF2 its surface energy is 22% above that of the lowest face that was tried, (111). In rev-vdW-DF2's tests of this slab with Cl, CO and an adatom, a finer k-mesh than the energies' moved an energy of adsorption by up to 0.009 eV (0.5%), a wider cell (where the site was the same) by 0.02 eV (0.9%), and more held layers by 0.06 eV (3.3%), where the percentages are of those energies' mean size. This face is as it was cut. A real clean Ir(100) takes on a denser, nearly hexagonal top layer, which many adsorbates undo, and which wasn't calculated.", "method": "Plane-wave PAW DFT in our DFT code. rev-vdW-DF2 made the structures and vibrations, from starts that learned potentials proposed, and r²SCAN+rVV10, optB88-vdW and RPBE are single points on those structures. optB88-vdW is close kin to rev-vdW-DF2, so their agreement shows little, and RPBE has no dispersion, so it binds large fragments too weakly. A star marks what is adsorbed. Each fragment is alone in its cell on a clean face, where a film that grows is crowded and rough. Energies are electronic, with no zero-point energy unless they say so. The slab is Ir80, with its lowest 48 atoms held, in a cell of 1.19 nm² by 25 Å, with a dipole correction. Its k-mesh is 2×2 shifted for structures and 3×3 shifted for energies, which are extrapolated from a Gaussian smearing of 0.2 eV. Each energy had a search for lower electronic states. rev-vdW-DF2's also tested for a magnet, and the other methods have spin only where it found one. Wavenumbers are with the slab held still, so by the reduced mass the stretch of a bond to one of its atoms is too low, by up to about half where that atom is much the lighter. Reactants and products are each at their lowest found, and apart, from runs that aren't among those timed here. Atoms count as bonded within 1.22 times the sum of their covalent radii plus 0.1 Å, and hollows of different stacking aren't told apart.", "search": "The learned potential PET-MAD began 18 scans and 40 guesses with the bonds half made, and refined the lowest, which it also tried at 24 other places. Another learned potential climbed from 32 copies of the lowest tops. DFT tried 3 of the lowest paths, and a lower one may exist. Moves between sites and conformers are taken to be faster than the step. One calculator jumped between all these structures, which is the likely cause of any warning on its trajectory's energy.", "known_errors": ["Against 15 barriers of small molecules on Ru, Rh, Ir and NiAl, derived from measurements (three are those of functionals that match molecular beams, one of them RPBE), the mean absolute error was 0.41 eV (46% of the mean size) in rev-vdW-DF2, 0.50 (55%) in r²SCAN+rVV10, 0.35 (39%) in optB88-vdW and 0.16 (18%) in RPBE. On average rev-vdW-DF2 put the 7 from the gas 0.56 eV (77%) too low, the 5 splittings on the surface 0.29 eV (31%) too low and the 3 recombinations 0.28 eV (22%) too high. In rev-vdW-DF2, 29 differences between them of over 0.2 eV (0.87 on average) were 58% off, and 86% had the right sign. So rev-vdW-DF2 missed our pass mark (0.2 eV and 25%, with differences under 50% off and 85% right in sign). RPBE met it. Trends between faces are barely tested. No measured case had a halogen, a precursor or a large ligand, or was on Mo or a silicide.", "A random 162 steps were searched again on PET-MAD alone, about three times as hard and from another seed. In rev-vdW-DF2 its top was over 0.1 eV lower (about 14% of a typical barrier) in 24, and that much higher in 11. Only 10 of the lower ones were converged saddles that lead to the products, and those were at most 0.5 eV lower.", "As a test of the program alone, VASP made r²SCAN+rVV10 single points on the same structures for 1099 steps of smaller fragments without spin. Its barriers differed from our DFT code's by a mean 0.004 eV (0.6% of their mean size), and by at most 0.03."], "outcome": "The top is a saddle that was converged on DFT's forces, with a negative curvature along its mode. DFT relaxations from its two sides gave the structures before and after it. Those could stop at 0.05 eV/Å, so either may be a shelf and no true minimum.", "top_above_the_reactants_eV": {"rev-vdW-DF2": 0.59, "r²SCAN+rVV10": 0.64, "optB88-vdW": 0.59, "RPBE": 0.39, "range": "0.25 eV, 45% of their mean size (0.05 eV without RPBE)"}, "reaction_energy_eV": {"rev-vdW-DF2": -0.24, "r²SCAN+rVV10": -0.3, "optB88-vdW": -0.22, "RPBE": -0.39, "range": "0.17 eV, 59% of their mean size (0.08 eV without RPBE)", "signs": "agree"}, "rates": {"about": "By transition-state theory, at kT/h over the highest in free energy of the top and the two sides, with no tunnelling, diffusion or count of equivalent paths. Where two fragments meet, a constant is per site, and is to be multiplied by both coverages. The adsorbate's atoms vibrate harmonically on a rigid slab, with imaginary modes and those under 50 cm⁻¹ raised to that, which understates the entropy of what is loosely bound.", "°C": [200, 300, 400], "forward": {"rev-vdW-DF2_zero_point_change_to_the_top_eV": -0.13, "rev-vdW-DF2_prefactor_over_the_top_at_300_°C_per_s": "2.2e+13", "log10_rate_constant_per_s": {"rev-vdW-DF2": [8.3, 9.3, 9.9], "r²SCAN+rVV10": [7.8, 8.9, 9.6], "optB88-vdW": [8.3, 9.3, 9.9], "RPBE": [10.5, 11.0, 11.4], "range": [2.7, 2.1, 1.8], "range_without_RPBE": [0.5, 0.4, 0.3]}}, "backward": {"rev-vdW-DF2_zero_point_change_to_the_top_eV": 0.01, "rev-vdW-DF2_prefactor_over_the_top_at_300_°C_per_s": "4.5e+12", "log10_rate_constant_per_s": {"rev-vdW-DF2": [3.7, 5.2, 6.3], "r²SCAN+rVV10": [2.6, 4.4, 5.6], "optB88-vdW": [3.9, 5.5, 6.5], "RPBE": [4.2, 5.7, 6.7], "range": [1.6, 1.3, 1.1], "range_without_RPBE": [1.3, 1.1, 0.9]}}}, "in_rev-vdW-DF2": {"apart": {"CCCHCHO*": "C to 2 Ir (×2); C to 1 Ir (×2); O to 1 Ir", "CCCHCO*": "C to 2 Ir (×2); C to 1 Ir (×2)", "H*": "H to 2 Ir"}, "along_the_path": {"before": {"eV_against_the_top_on_the_structures_mesh": -0.05, "parting_C5–H6_Å": 1.15, "bonded": "C to 2 Ir (×2); C to 1 Ir"}, "top": {"eV_against_the_top_on_the_structures_mesh": 0.0, "parting_C5–H6_Å": 1.3, "bonded": "C to 2 Ir (×2); C to 1 Ir (×2); H to 1 Ir"}, "after": {"eV_against_the_top_on_the_structures_mesh": -0.41, "parting_C5–H6_Å": 2.25, "bonded": "C to 2 Ir (×2); C to 1 Ir (×2); H to 2 Ir"}}, "at_the_top": {"bonds_to_the_slab_Å": {"C1–Ir(s)": [1.97, 2.0], "C2–Ir(s)": [2.03, 2.16], "C3–Ir(s)": [2.18], "C5–Ir(s)": [2.5], "H6–Ir(s)": [1.92]}, "own_bonds_Å": {"C1–C2": 1.43, "C2–C3": 1.44, "C3–H4": 1.1, "C3–C5": 1.48, "C5–H6": 1.3, "C5–O7": 1.2}, "bader_charge_e": -0.58, "bader_charges_e": {"C1": -0.29, "C2": -0.23, "C3": -0.06, "H4": 0.1, "C5": 0.93, "H6": -0.01, "O7": -1.03}, "work_function_eV": {"clean": 5.81, "with_it": 5.74}, "d_band_centre_of_the_bonded_atoms_when_clean_eV": -2.02, "largest_move_of_a_slab_atom_Å": 0.19, "wavenumbers_cm-1": "107i 69 203 246 341 376 387 442 508 560 621 857 874 943 1020 1050 1125 1211 1337 1732 3041", "structure_Å": "C1 0.00 0.00 1.19; C2 -0.03 1.39 1.51; C3 0.98 2.16 2.18; H4 1.61 1.67 2.92; C5 0.96 3.63 2.33; H6 0.17 4.21 1.46; O7 1.40 4.29 3.23; Ir(s) -1.35 -0.94 0.10; Ir(s) 1.40 -0.93 0.11; Ir(s) -1.40 1.84 0.08; Ir(s) 1.55 1.83 0.11; Ir(s) 1.42 4.55 0.04"}}, "run_times": ["a search for a fragment's poses with the learned potential PET-MAD (87 atoms): 528 s on 16 vCPUs (Intel Xeon).", "a search for a step's saddles with the learned potential PET-MAD (87 atoms): 1,476 s on 16 vCPUs (AMD EPYC).", "rev-vdW-DF2 search for a saddle and its ends in our DFT code, with the learned potential PET-MAD choosing the steps (87 atoms): 1,131 s on 16 vCPUs (AMD EPYC).", "rev-vdW-DF2 relaxation of a slab in our DFT code (80 atoms): 58 s on 16 vCPUs (Intel Xeon).", "rev-vdW-DF2 single point on a slab in our DFT code, with a search for lower electronic states, 3 runs (80 to 87 atoms): 29 to 832 s each on 16 vCPUs (AMD EPYC, Intel Xeon).", "r²SCAN+rVV10 single point on a slab in our DFT code, with a search for lower electronic states, 2 runs (80 to 87 atoms): 193 to 769 s each on 16 vCPUs (AMD EPYC, Intel Xeon).", "optB88-vdW single point on a slab in our DFT code, with a search for lower electronic states, 2 runs (80 to 87 atoms): 49 to 152 s each on 16 vCPUs (AMD EPYC, Intel Xeon).", "RPBE single point on a slab in our DFT code, with a search for lower electronic states, 2 runs (80 to 87 atoms): 56 to 119 s each on 16 vCPUs (AMD EPYC).", "searches for saddles and their ends with a learned potential, and not DFT (87 atoms): 7 s on one shared H100.", "rev-vdW-DF2 force constants of an adsorbate by finite differences in our DFT code, 2 runs (87 atoms): 603 to 1,183 s each on 16 vCPUs (AMD EPYC, Intel Xeon)."]}